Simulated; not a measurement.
{"formula": "InVO4", "space_group": "P2/c", "property": "point defect", "of": {"defect": "In on V's site"}, "method": {"name": "HSE06 supercell at one k-point, with the atoms held where r²SCAN left them after a search in PBEsol, and corrected for its size", "program": "VASP 6.6.1, with our DFT code for the band gap and the permittivities, and pydefect 0.10.1 for the correction", "known_error": "This sort of defect wasn't checked systematically, but donors' levels deeper than 0.1 eV were 0.3 eV from measured ones on average, and anion vacancies' 0.5 eV; it binds localised holes less deeply than our study in r²SCAN, by up to 2 eV in the widest gaps."}, "notes": ["Charges from +2 to −2 were calculated, in a supercell of 96 atoms whose images lie 11.0 Å apart. There, at one mean-value k-point, away from Γ, VASP relaxed 20 defect structures with PBEsol, and then, with r²SCAN, the best at each charge that the defect held. A relaxation stops, often at its first step in the second functional, once it is predicted to gain under 4 meV more in the first or 8 meV in the second, and that gain is counted. One that runs out of steps may have up to 50 meV left. The size correction (after Kumagai and Oba) uses a static permittivity of 19 to 47 by axis.", "VASP then ran HSE06 on six of the defect's structures and on the perfect cell, with the atoms held. Those are the states that were stable in r²SCAN or might become so, and the hybrid hasn't tested any other charge. The valence-band top is the perfect cell's highest level, moved by r²SCAN's step from its k-point to the true top, and the gap of 3.0 eV is HSE06's by our DFT code.", "Each charge's spin was chosen at a k-point that splits degenerate levels, and in PBEsol unless another came close there, so a higher one may be the true one. Only the nearest neighbours are listed, so longer bonds may be left out.", "In such a compound of V, HSE06's gap may be too wide as well as too narrow, and the levels' depths err with it.", "The remaining notes are on the crystal's structure and ground state.", "A real form can lie above another if it is made at high pressure or temperature. DFT can also misrank two forms, as r²SCAN puts rutile above anatase, and hcp Co above bcc.", "The gap in r²SCAN is typically 20 to 30% too narrow, by our tests."], "caution": "Some of these results are doubtful; see the notes after them.", "values": {"host_band_gap_eV": 3.04, "stable_charges": null, "transition_levels": [{"charges": "+2/+1", "above_valence_band_eV": null, "below_conduction_band_eV": null}, {"charges": "+1/-1", "above_valence_band_eV": null, "below_conduction_band_eV": null}, {"charges": "-1/-2", "above_valence_band_eV": 0.9, "below_conduction_band_eV": 2.14}]}, "structure": {"cell": {"a": 4.737, "b": 5.632, "c": 4.942, "beta": 92.15}, "sites": [["In", "2e", 0, 0.2005, 0.25], ["V", "2f", 0.5, 0.6809, 0.25], ["O", "4g", 0.2515, 0.1235, 0.611], ["O", "4g", 0.2897, 0.4032, 0.0441]], "relaxed_in": "r²SCAN", "starting_structure": "a calculated one from the Materials Project"}, "ground_state": {"method": "r²SCAN", "program": "our DFT code", "energy_above_hull_meV_per_atom": 57, "magnetic_order": "none"}, "notes_on_the_results": {"notes": ["The study in r²SCAN has these doubts. The energy at a charge of +2 turns on whether one of its orbitals shifts with a band edge from r²SCAN to HSE06, so neither that nor its levels are settled. At a charge of +1, but for the move of the valence-band top to HSE06's, holes are bound hardly more deeply than in the perfect crystal, if at all, and may lie on the host. So that charge isn't counted. By this method a hole also traps itself in the perfect crystal, by perhaps 0.20 eV, so no more than the rest of its depth binds it to the defect. Whether a charge more positive than −1 is stable isn't known, since that turns on an energy that this method can't give. The hybrid ran only on its structures, so a level beside a charge of +1 isn't settled here either.", "As the Fermi level rises through the gap, the defect's charge seems to go from +2 to +1, then −1, then −2. (+2/+1) isn't settled, and came out 0.44 eV above the valence-band top and 2.59 eV below the conduction-band bottom. (+1/−1) isn't settled, and came out 0.64 eV above the valence-band top and 2.40 eV below the conduction-band bottom. It takes more than one electron at once (negative U), and there the charge 0 lies 0.48 eV higher. (−1/−2) lies 0.90 eV above the valence-band top and 2.14 eV below the conduction-band bottom.", "Counting from the valence-band top, the study from r²SCAN's energies, in the same gap, has (+2/+1) at 0.57 eV; (+1/−1) at 0.75 eV; (−1/−2) at 0.96 eV. That study's energy at a charge of −1 isn't plain r²SCAN's, whose self-interaction tends to spread a carrier. The trapped hole's energy is taken from its orbital, as calculated in the same structure without that carrier. Not all of that study's levels are settled.", "At a charge of −2, it has 6 O at 2.02 to 2.21 Å, where V had 6 O at 1.73 to 2.10 Å. At a charge of −1, with one unpaired electron and 75% of the atoms' spin on one O, it has 6 O at 2.02 to 2.19 Å, where V had 6 O at 1.73 to 2.10 Å. At a charge of +1, with one unpaired electron and 77% of the atoms' spin on five O, it has 6 O at 2.01 to 2.16 Å, where V had 6 O at 1.73 to 2.10 Å. At a charge of +2, with four unpaired electrons and 75% of the atoms' spin on six O, it has 6 O at 2.12 Å, where V had 6 O at 1.73 to 2.10 Å.", "At a charge of 0, HSE06 leaves a force of 0.9 eV/Å, net of any in the perfect cell, on an atom of a localised state that misses being stable by 0.48 eV, so that state might gain up to some tenths of an eV by relaxing. With self-interaction taken out, the study in r²SCAN traps a hole 0.96 eV from the valence-band top, at a charge of −1. Methods can differ by half an eV or more on such a carrier, even on one structure.", "The remaining notes are on the crystal's structure and ground state.", "The crystal lies 57 meV per atom above another structure of this formula, a measured one (COD 2106117) in space group Cmcm."]}, "run_times": {"this_property": ["Our DFT code, r²SCAN single point (12 atoms, 72 k-points): 10 s on 4 vCPUs (AMD EPYC).", "Our DFT code, HSE06 single point with band energies (12 atoms, 72 k-points, bands at 2 k-points): 41 s on 16 vCPUs (AMD EPYC).", "Our DFT code, r²SCAN single point with band energies (12 atoms, 160 k-points, bands at 4 k-points): 9 s on 4 vCPUs (AMD EPYC).", "Our DFT code, r²SCAN DFPT Γ-point phonons, permittivity and Born charges with their ground state (12 atoms, 108 k-points, further k-points of its own for the field's response): 29 s on 16 vCPUs (AMD EPYC).", "pydefect, finite-size charge corrections, 33 runs: 1 to 3 s each on 4 vCPUs, summing to 75 s.", "Its runs, timed or not, include those on the perfect crystal, and the semilocal search for the defect's structures."]}}